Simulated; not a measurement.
{"property": "binding of a point defect to a dislocation", "host": "SiC", "host_structure": "4H", "dislocation": "basal 90° Shockley partial", "burgers_vector": "1/3⟨1-100⟩, 1.78 Å long", "line": "⟨11-20⟩", "glide_plane": "(0001)", "core": "Si core", "form": "glide set, with the single-period reconstruction, which in r²SCAN lies 0.08 eV/Å above the lowest form found", "defect": "interstitial Na", "series": ["Interstitials at the basal 90° Shockley partial (Si core; single period) in 4H-SiC, by defect", "Interstitial Na at the dislocations of 4H-SiC, by dislocation"], "definition": "The defect's energy in the perfect crystal less that at its best place found at the core, each over the same cell without it, so that a positive value means attraction. The defect is defined by the atoms added and removed, and may take any shape. The main value has the Fermi level at the middle of each method's own gap, and on each side the charge that HSE06 makes stable there, among those found. The cores' own bands keep their filling.", "cell": "A periodic cell of 896 atoms, 12.3 Å long along the line, has two straight dislocations of opposite sign, joined by a ribbon of single Shockley stacking fault. Each lies 19 Å from the nearest other, and the cell was strained to cancel its mean stress, except along the line. The two cores are chemically unlike. One dislocation takes the defect.", "method": "Plane-wave PAW DFT in our DFT code, at 0 K, with no vibrations or spin–orbit coupling. Every run has a cutoff of 330 eV (the middle of its fade, and below the program's default for many elements) and Gaussian smearing of 0.01 eV. r²SCAN relaxed the structures, at its own lattice. The values in HSE06 and a dielectric-dependent r²SCAN hybrid (15.1% exact exchange, which is 1/ε∞ in r²SCAN) are single points on those. Each supercell's energy follows our DFT code's search for lower electronic states, magnetic ones included. The reference is a perfect supercell of 896 atoms with the same length along the line. Forces are under 0.02 eV/Å, at the k-point (¼, ¼, ¼). Charged cells have Kumagai and Oba's correction, with r²SCAN's static permittivity (a mean of 10.0), and the two cells are aligned by the potential at the atoms farthest from the cores. A charge counts only where our own test finds its carriers bound to the defect, and not spread through the cell or along a core. A carrier that only a hybrid's own relaxation would trap is missed.", "search": "At the core the learned potential PET-MAD made 96 relaxations, from unlike hollows and other places and from random leaps. At each charge of the main search another learned potential relaxed 76 starts. In 296 more in all, the interstitial had changed places with a near atom. DFT relaxed 18 structures: the lowest of those, and at other charges its own lowest and some with a bond opened. The perfect crystal was searched likewise, with 2 in DFT.", "known_errors": "This kind of calculation missed its small check against measurements. In Si, r²SCAN binds neutral O 44% and neutral B 90% more strongly than measured, and neutral Au 53% more weakly, though measurements average over sites. A weaker check of sites, mostly against images of nitride alloys, passed with 9 of 10: in eight cases in GaN, AlN and diamond (four from one experiment) r²SCAN puts the solute on the observed side of the core, as its size alone would, and in GaN it picks the dislocation that gathers more Al, but not the one that gathers more Mg. Binding energies in other hosts, and the charge levels, are unchecked. In 15 repeats, a cell with 1.8 times the atoms changed r²SCAN's binding by 0.025 eV (3%) on average, and by up to 0.08 eV (20%) for a charged dopant in GaAs. In 5, a longer line changed it by 0.016 eV (1%) on average. In 29 random cases, two searches from different seeds, one twice as wide and neither with exchanges of atoms, gave main values within 0.05 eV in 25. For a vacancy and an interstitial in SiC they differed by 0.6 and 0.7 eV (19 and 66%). In 6 cases the energy at some charge differed by over 0.1 eV, so the other charges and the levels are less sure. On 67 bindings in 14 semiconductors, r²SCAN in VASP differed by 0.024 eV (2%) on average, and at most by 0.18 eV (43%), for Cu in InP. That leaves out five in which VASP ended in another spin state, and those in which it gave no value. In 58 tests of r²SCAN, PBEsol and RPBE on small cells, these settings gave forces within 0.5% of those at 600 eV with the default cores.", "doubts": ["Some of these results are doubtful; see the notes after them."], "charge": {"at_the_core": 1, "in_the_perfect_crystal": 1}, "binding_energy_eV": {"r²SCAN": 1.93, "HSE06": 1.89, "dielectric-dependent r²SCAN hybrid": 1.93}, "agreement": "All find attraction. They span 0.04 eV, or 2% of their mean size.", "by_charge": {"+3": {"r²SCAN at the core": "4 C + 6 Si at 2.17–2.64 Å, 0.0 μB, but not stable while the clean core is neutral, so the core itself may hold these carriers", "r²SCAN in the perfect crystal": "not calculated"}, "+2": {"r²SCAN at the core": "4 C + 6 Si at 2.17–2.63 Å, 1.0 μB, but not stable while the clean core is neutral, so the core itself may hold these carriers", "r²SCAN in the perfect crystal": "not calculated"}, "+1": {"r²SCAN at the core": "4 C + 6 Si at 2.17–2.63 Å, 0.0 μB", "r²SCAN in the perfect crystal": "6 C + 6 Si at 2.09–2.48 Å, 0.0 μB", "binding_eV": {"r²SCAN": 1.93, "HSE06": 1.89}}, "0": {"r²SCAN at the core": "4 C + 6 Si at 2.18–2.64 Å, 1.0 μB", "r²SCAN in the perfect crystal": "leaves electrons in a band"}, "−1": {"r²SCAN at the core": "4 C + 6 Si at 2.18–2.65 Å, 0.0 μB, but not stable while the clean core is neutral, so the core itself may hold these carriers", "r²SCAN in the perfect crystal": "not calculated"}, "−3": {"r²SCAN at the core": "leaves electrons in a band", "r²SCAN in the perfect crystal": "not calculated"}}, "charge_levels": {"about": "Transitions between the charges that count, in eV above the perfect crystal's valence edge, so with no shallow, hydrogen-like ones. HSE06 has only the charges that r²SCAN makes stable in or near its gap, at the core or in the crystal. The core's are given only within the window in which the clean core stays neutral, as judged by the clean array's bands and by opening a bond to trap two carriers.", "r²SCAN": {"crystal's_gap": 2.61, "in_the_perfect_crystal": "none found", "window": [0.51, 2.07], "at_the_core": "none found", "binding_eV_with_the_Fermi_level_at_the_window's_ends": [1.93, 1.94]}, "HSE06": {"crystal's_gap": 3.14, "in_the_perfect_crystal": "none found", "window": [0.76, 2.61], "at_the_core": {"+1/0": 2.53}, "binding_eV_with_the_Fermi_level_at_the_window's_ends": [1.89, 1.97]}}, "by_place": {"about": "r²SCAN's binding at each unlike place that it relaxed, with the charge +1 there and in the perfect crystal.", "columns": ["x from the core's middle (Å)", "y", "the clean site's volume (% over the crystal's)", "nearest atoms", "binding (eV)"], "rows": [[2.4, -0.7, 2.8, "4 C + 6 Si at 2.17–2.63 Å", 1.93], [0.1, -0.4, 7.2, "4 C + 5 Si at 2.11–2.58 Å", 1.54], [-0.3, -1.0, 8.5, "5 Si + 6 C at 2.19–2.70 Å", 1.03], [-0.6, -3.3, 8.1, "6 C + 6 Si at 2.10–2.57 Å", 0.95]]}, "structures_in_r²SCAN": {"about": "Of the main states. Atoms are given in Å from the guest, with z along the line, and at the core y normal to (0001). The crystal's nearest neighbours are 1.89 Å apart. An interstitial's clean site is the six nearest atoms of the clean cell. A Löwdin charge depends on its basis, and suits only a comparison of the two places.", "clean_core": {"period_ang": 3.08, "in_6.16_ang_of_line": {"rings_of_3_4_5_or_7_atoms": {"5": 2, "7": 6}, "atoms_without_their_four_usual_neighbours": {"Si bonded to 3 C and 1 Si": 4}}, "shortest_and_longest_bonds_ang": {"Si–C": [1.84, 2.02], "Si–Si": [2.39, 2.39]}, "least_and_greatest_bond_angle_deg": [95, 134]}, "at_the_core": {"ang_from_the_core's_middle": 2.5, "side": "away from the extra half-plane (stretched)", "clean_site's_Voronoi_volume_percent_over_the_crystal's": 2.8, "electron's_potential_energy_at_the_clean_site_over_the_far_atoms'_eV": 0.02, "nearest_atoms": "4 C + 6 Si at 2.17–2.63 Å", "host_atoms_that_moved_over_0.3_bonds": 2, "Lowdin_charge_e": 0.8, "moment_added_to_the_cell_muB": 0.0, "charge_correction_eV": 0.07, "atoms": ["Na 0.00 0.00 0.00", "C 2.04 0.68 -0.30", "C -0.63 0.70 -2.03", "C -1.84 0.67 1.09", "Si 1.87 -1.30 -0.29", "C 0.74 -1.78 1.26", "Si -1.46 -1.24 1.29", "Si -1.67 1.53 -0.68", "Si 1.41 1.49 1.38", "Si -1.04 -1.21 -1.94", "Si 1.22 1.32 -1.92", "C 0.80 -1.85 -1.82", "C -2.13 -1.79 -0.36", "Si -0.77 1.48 2.39"]}, "in_the_perfect_crystal": {"nearest_atoms": "6 C + 6 Si at 2.09–2.48 Å", "host_atoms_that_moved_over_0.3_bonds": 0, "Lowdin_charge_e": 0.82, "moment_added_to_the_cell_muB": 0.0, "charge_correction_eV": 0.07, "atoms": ["Na 0.00 0.00 0.00", "C 1.84 0.99 0.00", "C -0.92 0.99 1.59", "C -0.92 0.99 -1.59", "Si -0.98 -1.01 1.68", "Si -0.98 -1.01 -1.68", "Si 1.95 -1.01 0.00", "C 0.89 -1.56 1.54", "C 0.89 -1.56 -1.54", "C -1.79 -1.56 0.00", "Si 0.92 1.65 1.60", "Si 0.92 1.65 -1.60", "Si -1.85 1.65 0.00"]}}, "notes_on_the_results": {"doubts": ["With the guest taken out again, the dislocation relaxed up to 0.33 eV below the clean cell in r²SCAN. In every method such a fall is taken off the binding of each state whose core has changed in that way, which for the main one is 0.33 eV in r²SCAN, 0.34 eV in HSE06 and 0.36 eV in the dielectric-dependent r²SCAN hybrid. A state that is only about halfway there is unsure by the whole fall, and a level includes any difference between its two charges' falls."]}, "run_times": ["r²SCAN relaxation of the host alone in the dipole's cell, with a search for lower electronic states, in our DFT code (896 atoms): 529 s on 32 vCPUs (AMD EPYC).", "a search of a defect's sites and shapes, with the learned potential PET-MAD, 2 runs (896 atoms): 270 to 433 s each on 16 vCPUs (Intel Xeon).", "r²SCAN relaxation of the defect in the dipole's cell, with a search for lower electronic states, in our DFT code, 18 runs (897 atoms): 34 to 218 s each on one H100.", "relaxations with a learned potential, and not DFT, 16 runs (897 atoms): 12 to 42 s each on one shared H100.", "r²SCAN relaxation of the host after the guest has left, in the dipole's cell, with a search for lower electronic states, in our DFT code, 5 runs (896 atoms): 32 to 34 s each on one H100.", "HSE06 single point of the defect in the dipole's cell, with a search for lower electronic states, in our DFT code, 5 runs (897 atoms): 61 to 66 s each on one H100.", "HSE06 single point of the host alone in the dipole's cell, with a search for lower electronic states, in our DFT code (896 atoms): 61 s on one H200.", "HSE06 single point of the host after the guest has left, in the dipole's cell, with a search for lower electronic states, in our DFT code (896 atoms): 62 s on one H100.", "r²SCAN relaxation of carriers that the clean core traps, in the dipole's cell, with a search for lower electronic states, in our DFT code, 2 runs (896 atoms): 951 to 1,239 s each on 32 vCPUs (AMD EPYC).", "HSE06 single point of carriers that the clean core traps, in the dipole's cell, with a search for lower electronic states, in our DFT code (896 atoms): 58 s on one H100.", "dielectric-dependent r²SCAN hybrid single point of the defect in the dipole's cell, with a search for lower electronic states, in our DFT code (897 atoms): 87 s on one H100.", "dielectric-dependent r²SCAN hybrid single point of the host alone in the dipole's cell, with a search for lower electronic states, in our DFT code (896 atoms): 83 s on one H100.", "dielectric-dependent r²SCAN hybrid single point of the host after the guest has left, in the dipole's cell, with a search for lower electronic states, in our DFT code (896 atoms): 87 s on one H100.", "r²SCAN relaxation of the host alone in the perfect supercell, with a search for lower electronic states, in our DFT code (896 atoms): 455 s on 32 vCPUs (AMD EPYC).", "r²SCAN relaxation of the defect in the perfect supercell, with a search for lower electronic states, in our DFT code (897 atoms): 2,515 s on 32 vCPUs (Intel Xeon).", "r²SCAN relaxation of the defect in the perfect supercell, with a search for lower electronic states, in our DFT code (897 atoms): 68 s on one H100.", "HSE06 single point of the defect in the perfect supercell, with a search for lower electronic states, in our DFT code (897 atoms): 64 s on one H100.", "HSE06 single point of the host alone in the perfect supercell, with a search for lower electronic states, in our DFT code (896 atoms): 61 s on one H200.", "dielectric-dependent r²SCAN hybrid single point of the defect in the perfect supercell, with a search for lower electronic states, in our DFT code (897 atoms): 89 s on one H100.", "dielectric-dependent r²SCAN hybrid single point of the host alone in the perfect supercell, with a search for lower electronic states, in our DFT code (896 atoms): 88 s on one H100."]}